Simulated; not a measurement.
{"formula": "LiHoSn", "space_group": "P6_3mc", "property": "Mössbauer parameters", "of": {"nucleus": "119Sn"}, "method": {"name": "r²SCAN", "program": "our DFT code", "known_error": "In our tests its isomer shifts missed 27 measured ones by 0.12 mm/s on average, and its splittings were typically a quarter off, and too large for tin(II)."}, "notes": ["The parameters are for atoms at rest. Velocities are for the γ ray of 23.87 keV. The splitting has the sign of eQVzz, for the excited level's tabulated quadrupole moment Q of −132 mb (Stone, IAEA, INDC(NDS)-0833, 2021). A site's number counts its element's sites in the structure's order.", "The isomer shift is against CaSnO₃ or SnO₂, from the density at the nucleus by a straight line that is fitted to the measured shifts of 27 sites. How well it ranks similar crystals hasn't been tested. Any hyperfine field from the 4f moments of Ho is left out.", "Spin–orbit coupling is left out, which can move the gradients at and beside Sn. In our tests it moved some heavy elements' by next to nothing, and Bi's in Bi₂Se₃ by over half.", "The remaining notes are on the crystal's structure and ground state.", "Ho is calculated as trivalent, with its 4f electrons held in the core, so their moment and levels are left out. Its PAW file is pslibrary's, regenerated with an added f projector that was set by agreement with VASP.", "The ground state's values with spin–orbit coupling are our DFT code's without it, plus the changes that VASP finds in r²SCAN, since our DFT code can't add it with our PAW files that hold 4f electrons in the core."], "values": {"sites": {"Sn1": {"isomer_shift_mm_per_s": 1.73, "quadrupole_splitting_mm_per_s": -0.28, "Vzz_1e21_V_per_m2": 3.35, "asymmetry": 0, "Vzz_axis": "along c"}, "Sn2": {"isomer_shift_mm_per_s": 1.74, "quadrupole_splitting_mm_per_s": -0.48, "Vzz_1e21_V_per_m2": 5.72, "asymmetry": 0.23, "Vzz_axis": "at 60° to its shortest bond (to Li)"}}, "mean_isomer_shift_mm_per_s": 1.74}, "structure": {"cell": {"a": 9.292, "c": 7.298}, "sites": [["Li", "2b", "1/3", "2/3", 0], ["Li", "6c", 0.1668, 0.8332, 0.3822], ["Ho", "2a", 0, 0, 0.1733], ["Ho", "6c", 0.4883, 0.5117, 0.6794], ["Sn", "2b", "1/3", "2/3", 0.4143], ["Sn", "6c", 0.1667, 0.8333, 0.9431]], "relaxed_in": "r²SCAN", "starting_structure": "a calculated one from the Materials Project"}, "ground_state": {"method": "r²SCAN", "program": "our DFT code", "energy_above_hull_meV_per_atom": 0, "magnetic_order_without_4f_moments": "none"}, "notes_on_the_results": {"notes": ["By Löwdin's projections, Sn1's valence shell holds 1.37 s and 3.64 p electrons, of which the p orbital along the axis of Vzz holds 1.20 electrons, and the two across it 1.22 each on average; Sn2's valence shell holds 1.37 s and 3.60 p electrons, of which the p orbital along the axis of Vzz holds 1.17 electrons, and the two across it 1.21 each on average. These counts move charge from anions to cations, so they compare only between sites with like neighbours, and to about 0.03 electron. In our tests an imbalance of under 0.2 electron followed the gradient poorly. In a few test crystals an s electron was worth about +3.6 mm/s of shift, and a p electron −0.4."]}, "run_times": {"this_property": ["Our DFT code, r²SCAN single point with electric field gradients, 2 runs (24 atoms): 24 s (189 k-points) and 32 s (441 k-points) on 16 vCPUs (AMD EPYC).", "Our DFT code, r²SCAN single point (24 atoms, 189 k-points): 32 s on 16 vCPUs (AMD EPYC).", "Together these used 23 vCPU-minutes."]}}